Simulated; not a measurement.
{"material": "Pbam Ti₉Se₂(010) on Cmcm BaPd(010)", "family": "joints between two conductors", "design": {"substrate": "BaPd", "film": "Ti9Se2", "fit": 1}, "method": "One abrupt interface between two stoichiometric slabs in vacuum, at 0 K, with the film strained to the substrate. Indices are on the axes of each space group's standard setting. Each crystal was relaxed beforehand in r²SCAN+rVV10 in VASP. The learned potential PET-MAD ranked its faces and endings, and with D3 chose the arrangement, and but for magnetic metals and some other magnets set the film's thinning and inner displacements and each slab's far face, which DFT holds as they are. r²SCAN+rVV10 in our DFT code (PAW, 480 eV, dipole correction) relaxed up to 6 Å on each side of the interface, and the same atoms of each slab alone, for up to three pairs of endings. The values are those of the pair with the highest work of separation less the cost of its two cuts, which is the potential's less what the bare slabs gain in DFT.", "check_against_measurements": {"summary": "The works were compared with published values for 30 pairs. The 6 pairs of solid elements, whose values rest on estimated surface energies, were 0.27 J/m² off (root mean square), but the 24 of a metal on a carbide, nitride or boride, mostly measured as liquid drops and then raised by 28% (the median by which the solid metals' calculated surface energies exceed their liquids' measured surface tensions), were 1.3 J/m² too high on average, and their differences hardly beat predicting none (1.15 against 1.26 J/m²). The work functions of 41 faces, nearly all of elements, were 0.31 eV off, and 0.11 eV too low on average. Works between other compounds, and the distance, are unchecked. About a fifth of the library was added after this comparison: most of its magnets, ordered alloys and semimetals, every crystal of over 24 atoms, and those with Pr, Nd or a noble gas.", "properties": {"work of separation": {"bar": "missed, with an error in a change of 1.18 J/m², against a bar of 0.45 and 1.44 for predicting no change", "least_change_taken_as_resolved": "1.45 J/m²"}, "contact potential": {"bar": "missed, with an error in a change of 0.41 eV, against a bar of 0.30 and 0.82 for predicting no change", "least_change_taken_as_resolved": "0.45 eV"}}}, "warnings": ["Nothing tests how far the two crystals would react in time, or whether this interface could be grown. Other faces, endings or oxygen contents can give very different values."], "caution": "Some of these results are doubtful; see the notes after them.", "substrate": {"formula": "BaPd", "space_group": "Cmcm", "lattice_lengths_A": [4.395, 11.812, 4.611], "face": "(010)", "cells_in_the_ending": 1, "outer_planes_before_relaxing": "Ba, Pd at 0.8 Å, Pd at 2.5 Å", "on_the_relaxed_bare_face": "each element's outermost atom lies at a depth of 0.0 Å for Ba and 1.0 Å for Pd", "bare_work_function_eV": 2.14}, "film": {"formula": "Ti9Se2", "space_group": "Pbam", "lattice_lengths_A": [6.796, 15.381, 3.469], "face": "(010)", "cells_in_the_ending": 1, "outer_planes_before_relaxing": "TiSe, Ti at 1.1 Å, Ti at 2.0 Å, Ti at 2.4 Å", "on_the_relaxed_bare_face": "each element's outermost atom lies at a depth of 0.0 Å for Se and 0.4 Å for Ti", "note": "The lattice lengths are the unstrained crystal's, and the bare levels the strained film's.", "bare_work_function_eV": 4.01}, "fit": "5 cells of Ti₉Se₂(010) on 6 of BaPd(010), with [10-2] along [20-1], in 121.6 Å² and 158 atoms; the film is strained by +4.8% and −1.6% in the plane and −1.7% along its normal", "values": {"work_of_separation_J_per_m2": 1.32, "shortest_distance_across_A": 2.51, "contact_potential_eV": 1.86}, "standard_errors": {}, "definitions": {"work_of_separation_J_per_m2": "The energy to part the interface into two relaxed slabs, with the film still strained.", "shortest_distance_across_A": "The shortest distance between an atom of the substrate and one of the film.", "contact_potential_eV": "The film's work function less the substrate's, on the bare faces that join."}, "search": ["the learned potential PET-MAD, with D3's dispersion, relaxed 32 placings, and has a work of separation of 1.46 J/m² for this one", "BaPd ends, before relaxing and in one cell of its face, in Ba, Pd at 0.8 Å, Pd at 2.5 Å", "Ti₉Se₂ ends, before relaxing and in one cell of its face, in TiSe, Ti at 1.1 Å, Ti at 2.0 Å, Ti at 2.4 Å"], "other_endings": [], "bonding": "shortest distance across 2.51 Å (Ti–Pd, the film's atom first); contacts within 1.17 times their covalent radii and 0.7 Å of both atoms' shortest: Ti–Pd 9.9 per nm² at 2.51–3.03 Å, Se–Ba 6.6 per nm² at 3.12–3.64 Å, Ti–Ba 0.8 per nm² at 3.70 Å", "structure": {"cell_A": [[8.789, 4.611, 0.0], [-8.789, 9.222, 0.0], [0.0, 0.0, 38.4]], "symbols": "Ba Pd Pd Ba Ba Pd Pd Ba Ba Pd Pd Ba Ba Pd Pd Ba Ba Pd Pd Ba Ba Pd Pd Ba Ba Pd Pd Ba Ba Pd Pd Ba Ba Pd Pd Ba Ba Pd Pd Ba Ba Pd Pd Ba Ba Pd Pd Ba Ti Se Ti Ti Ti Ti Ti Ti Ti Se Ti Ti Se Ti Ti Ti Ti Ti Ti Ti Se Ti Ti Se Ti Ti Ti Ti Ti Ti Ti Se Ti Ti Se Ti Ti Ti Ti Ti Ti Ti Se Ti Ti Se Ti Ti Ti Ti Ti Ti Ti Se Ti Ti Se Ti Ti Ti Ti Ti Ti Ti Se Ti Ti Se Ti Ti Ti Ti Ti Ti Ti Se Ti Ti Se Ti Ti Ti Ti Ti Ti Ti Se Ti Ti Se Ti Ti Ti Ti Ti Ti Ti Se Ti Ti Se Ti Ti Ti Ti Ti Ti Ti Se Ti", "substrate_atoms": 48, "positions_from_the_learned_potential_A": [[-2.2, 5.77, 6.65], [-4.4, 8.08, 7.63], [-4.39, 5.77, 9.14], [-2.2, 8.07, 9.97], [-4.49, 5.67, 12.4], [-2.46, 8.07, 13.17], [-2.29, 5.71, 14.56], [-0.34, 8.13, 15.54], [-2.2, 10.38, 6.65], [4.39, 3.47, 7.63], [-4.39, 10.38, 9.14], [6.59, 3.46, 9.97], [-4.51, 10.44, 12.78], [-2.16, 12.69, 13.24], [-2.89, 10.12, 16.73], [-0.28, 12.19, 15.9], [2.2, 1.16, 6.65], [-0.0, 3.47, 7.63], [0.0, 1.16, 9.14], [2.19, 3.46, 9.97], [0.18, 1.27, 13.08], [2.38, 4.1, 13.3], [2.29, 1.61, 16.68], [4.65, 3.72, 15.89], [2.2, 5.77, 6.65], [-0.0, 8.08, 7.63], [0.0, 5.77, 9.14], [2.19, 8.07, 9.97], [-0.16, 5.69, 12.35], [1.96, 9.86, 14.41], [2.15, 7.21, 13.54], [4.28, 8.08, 15.67], [2.2, 10.38, 6.65], [-0.0, 12.69, 7.63], [0.0, 10.38, 9.14], [-6.59, 8.07, 9.97], [-0.25, 10.35, 12.38], [-6.82, 7.84, 13.21], [2.21, 9.89, 17.18], [-4.82, 7.71, 15.59], [6.59, 5.77, 6.65], [4.39, 8.08, 7.63], [4.4, 5.77, 9.14], [-2.2, 3.46, 9.97], [4.72, 5.82, 12.43], [-1.98, 3.16, 13.86], [-1.5, 2.45, 16.6], [0.72, 4.38, 15.92], [-2.43, 5.43, 31.47], [-2.93, 10.48, 31.75], [-3.63, 7.94, 30.79], [-1.36, 9.33, 30.0], [-4.3, 5.44, 29.48], [-2.05, 6.79, 28.88], [-3.33, 9.0, 28.0], [-2.77, 4.14, 27.53], [-4.01, 6.5, 26.72], [4.1, 8.63, 25.8], [-1.69, 8.08, 25.66], [-2.57, 4.85, 24.37], [-3.81, 7.24, 24.23], [-3.13, 9.72, 23.31], [-1.89, 7.36, 22.51], [-4.2, 5.77, 22.04], [-2.93, 3.54, 21.14], [-3.44, 8.7, 20.63], [-2.22, 6.09, 20.09], [4.25, 9.3, 19.19], [-3.76, 7.25, 18.44], [-1.58, 8.76, 18.6], [1.09, 4.51, 31.47], [0.58, 9.56, 31.75], [-0.11, 7.01, 30.79], [2.16, 8.41, 30.0], [-0.79, 4.52, 29.48], [1.46, 5.86, 28.88], [0.18, 8.08, 28.0], [0.74, 3.21, 27.53], [-0.5, 5.57, 26.72], [-1.17, 3.09, 25.8], [1.82, 7.16, 25.66], [0.94, 3.93, 24.37], [-0.29, 6.32, 24.23], [0.38, 8.8, 23.31], [1.62, 6.44, 22.49], [-0.68, 4.82, 22.03], [0.57, 2.63, 21.05], [0.08, 7.75, 20.57], [1.26, 5.19, 20.01], [-1.04, 3.78, 19.1], [-0.33, 6.36, 18.3], [1.94, 7.8, 18.55], [-5.95, 6.35, 31.47], [2.34, 2.18, 31.75], [-7.14, 8.86, 30.79], [-4.87, 10.25, 30.0], [0.97, 10.97, 29.48], [-5.57, 7.71, 28.88], [-6.85, 9.92, 28.0], [2.5, 9.67, 27.53], [1.26, 12.03, 26.72], [0.59, 9.55, 25.8], [-5.21, 9.0, 25.66], [2.7, 10.38, 24.37], [-7.32, 8.17, 24.23], [2.14, 1.42, 23.31], [-5.41, 8.28, 22.5], [1.08, 11.32, 22.04], [2.34, 9.06, 21.24], [-6.9, 9.63, 20.57], [-5.76, 7.03, 20.04], [0.74, 10.23, 19.25], [-7.24, 8.26, 18.32], [-4.95, 9.72, 18.46], [-0.67, 11.89, 31.47], [-1.18, 3.1, 31.75], [6.92, 5.17, 30.79], [0.4, 1.96, 30.0], [-2.54, 11.9, 29.48], [-0.29, 13.24, 28.88], [7.22, 6.23, 28.0], [-1.01, 10.59, 27.53], [6.53, 3.73, 26.72], [-2.93, 10.47, 25.8], [0.07, 0.7, 25.66], [-0.81, 11.31, 24.37], [6.74, 4.48, 24.23], [-1.37, 2.35, 23.31], [8.66, 4.6, 22.51], [-2.45, 12.24, 22.01], [-1.17, 10.04, 21.2], [7.14, 5.87, 20.57], [-0.41, 12.6, 20.06], [-2.67, 11.19, 19.19], [6.77, 4.43, 18.29], [0.19, 1.39, 18.33], [4.6, 3.59, 31.47], [4.1, 8.63, 31.75], [3.41, 6.09, 30.79], [5.67, 7.49, 30.0], [2.73, 3.6, 29.48], [4.98, 4.94, 28.88], [3.7, 7.16, 28.0], [4.26, 2.29, 27.53], [3.02, 4.65, 26.72], [2.35, 2.17, 25.8], [5.34, 6.23, 25.66], [4.46, 3.01, 24.37], [3.23, 5.4, 24.23], [3.9, 7.88, 23.31], [5.13, 5.51, 22.49], [2.79, 3.92, 22.0], [-4.68, 10.99, 21.12], [3.6, 6.82, 20.53], [4.78, 4.28, 20.01], [2.51, 2.88, 19.09], [3.2, 5.46, 18.19], [5.56, 6.82, 18.55]], "relaxed_positions_A": [[-2.2, 5.77, 6.65], [-4.4, 8.08, 7.63], [-4.39, 5.77, 9.14], [-2.2, 8.07, 9.97], [-4.46, 5.71, 12.41], [-2.31, 8.07, 13.16], [-2.17, 5.72, 14.45], [-0.27, 8.22, 15.62], [-2.2, 10.38, 6.65], [4.39, 3.47, 7.63], [-4.39, 10.38, 9.14], [6.59, 3.46, 9.97], [-4.42, 10.42, 12.72], [-2.2, 12.69, 13.29], [-2.87, 10.12, 16.92], [-0.29, 12.27, 16.0], [2.2, 1.16, 6.65], [-0.0, 3.47, 7.63], [0.0, 1.16, 9.14], [2.19, 3.46, 9.97], [0.12, 1.19, 13.06], [2.36, 3.56, 13.37], [2.26, 1.6, 16.86], [4.61, 3.63, 16.05], [2.2, 5.77, 6.65], [-0.0, 8.08, 7.63], [0.0, 5.77, 9.14], [2.19, 8.07, 9.97], [0.09, 5.7, 12.44], [1.99, 10.28, 14.74], [2.15, 7.97, 13.26], [4.36, 8.26, 15.8], [2.2, 10.38, 6.65], [-0.0, 12.69, 7.63], [0.0, 10.38, 9.14], [-6.59, 8.07, 9.97], [-0.14, 10.39, 12.39], [-6.71, 7.93, 13.19], [2.26, 9.94, 17.42], [-4.67, 7.82, 15.65], [6.59, 5.77, 6.65], [4.39, 8.08, 7.63], [4.4, 5.77, 9.14], [-2.2, 3.46, 9.97], [4.5, 5.79, 12.61], [-1.98, 3.08, 14.05], [-1.58, 2.28, 16.73], [0.57, 4.28, 16.07], [-2.45, 5.48, 31.71], [-2.96, 10.52, 31.98], [-3.65, 7.98, 31.02], [-1.38, 9.38, 30.23], [-4.33, 5.49, 29.71], [-2.08, 6.83, 29.12], [-3.36, 9.05, 28.24], [-2.8, 4.18, 27.77], [-4.04, 6.54, 26.95], [4.08, 8.67, 26.04], [-1.72, 8.12, 25.89], [-2.6, 4.9, 24.6], [-3.83, 7.29, 24.46], [-3.16, 9.77, 23.54], [-1.9, 7.42, 22.69], [-4.21, 5.8, 22.26], [-2.97, 3.62, 21.36], [-3.46, 8.71, 20.86], [-2.24, 6.08, 20.29], [4.21, 9.27, 19.38], [-3.8, 7.24, 18.59], [-1.6, 8.74, 18.74], [1.06, 4.56, 31.71], [0.56, 9.6, 31.98], [-0.13, 7.06, 31.02], [2.13, 8.46, 30.23], [-0.81, 4.57, 29.71], [1.44, 5.91, 29.12], [0.16, 8.12, 28.24], [0.72, 3.26, 27.77], [-0.52, 5.62, 26.95], [-1.19, 3.14, 26.04], [1.8, 7.2, 25.89], [0.92, 3.98, 24.6], [-0.31, 6.37, 24.46], [0.36, 8.85, 23.54], [1.6, 6.49, 22.66], [-0.72, 4.85, 22.22], [0.56, 2.69, 21.29], [0.1, 7.79, 20.77], [1.23, 5.18, 20.21], [-1.09, 3.74, 19.34], [-0.35, 6.38, 18.43], [1.93, 7.78, 18.67], [-5.97, 6.4, 31.71], [2.32, 2.22, 31.98], [-7.17, 8.9, 31.02], [-4.9, 10.3, 30.23], [0.95, 11.02, 29.71], [-5.59, 7.75, 29.12], [-6.87, 9.97, 28.24], [2.48, 9.72, 27.77], [1.23, 12.08, 26.95], [0.56, 9.6, 26.04], [-5.23, 9.05, 25.89], [2.68, 10.43, 24.6], [-7.35, 8.21, 24.46], [2.12, 1.47, 23.54], [-5.44, 8.32, 22.69], [1.04, 11.34, 22.25], [2.35, 9.14, 21.48], [-6.95, 9.65, 20.83], [-5.8, 7.02, 20.26], [0.7, 10.2, 19.43], [-7.29, 8.26, 18.51], [-5.0, 9.71, 18.63], [-0.7, 11.94, 31.71], [-1.2, 3.15, 31.98], [6.9, 5.22, 31.02], [0.37, 2.0, 30.23], [-2.57, 11.94, 29.71], [-0.32, 13.29, 29.12], [7.19, 6.28, 28.24], [-1.04, 10.64, 27.77], [6.51, 3.78, 26.95], [-2.95, 10.52, 26.04], [0.04, 0.75, 25.89], [-0.84, 11.35, 24.6], [6.72, 4.52, 24.46], [-1.4, 2.39, 23.54], [8.63, 4.65, 22.7], [-2.5, 12.26, 22.23], [-1.19, 10.09, 21.4], [7.11, 5.93, 20.8], [-0.46, 12.58, 20.29], [-2.71, 11.16, 19.36], [6.73, 4.42, 18.49], [0.15, 1.37, 18.55], [4.58, 3.64, 31.71], [4.07, 8.68, 31.98], [3.38, 6.14, 31.02], [5.65, 7.54, 30.23], [2.7, 3.64, 29.71], [4.96, 4.99, 29.12], [3.68, 7.2, 28.24], [4.24, 2.34, 27.77], [2.99, 4.7, 26.95], [2.32, 2.22, 26.04], [5.31, 6.28, 25.89], [4.44, 3.05, 24.6], [3.2, 5.45, 24.46], [3.87, 7.93, 23.54], [5.11, 5.57, 22.67], [2.78, 3.94, 22.18], [-4.7, 11.02, 21.28], [3.56, 6.85, 20.72], [4.73, 4.27, 20.23], [2.47, 2.88, 19.28], [3.17, 5.45, 18.34], [5.5, 6.8, 18.7]], "largest_force_eV_per_A": 0.035}, "notes_on_the_results": {"warnings": ["The joined cell has rearranged, moving an atom of Pd in BaPd by 2.8 Å, and another search could end elsewhere.", "The crystals have begun to react or mix, and the values include that. These atoms have lost at least half of their shortest bonds to their own crystal, and are bonded to the other: 4 Pd of BaPd (from Pd to Ti).", "In the joined cell, through much of the slab of BaPd, some distances between neighbours have changed by about 0.7 Å beyond any strain, so it may no longer have the structure that is named."]}, "run_times": ["structure search with the learned potential PET-MAD and D3 (158 atoms): 299 s on 16 vCPUs (Intel Xeon).", "r²SCAN+rVV10 relaxation of a slab in our DFT code, 4 runs (48 to 158 atoms): 197 to 6,928 s each on 16 vCPUs (AMD EPYC, Intel Xeon).", "r²SCAN+rVV10 single point of a slab in our DFT code (158 atoms): 2,463 s on 60 vCPUs (Intel Xeon).", "r²SCAN+rVV10 single point of a slab in our DFT code (48 atoms): 354 s on 16 vCPUs (Intel Xeon).", "r²SCAN+rVV10 relaxation of a slab in our DFT code (110 atoms): 701 s on 16 vCPUs (Intel Xeon).", "r²SCAN+rVV10 single point of a slab in our DFT code (110 atoms): 264 s on 16 vCPUs (AMD EPYC)."]}